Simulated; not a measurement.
{"formula": "MgMo2O4", "space_group": "Cm", "property": "orbital make-up of the electronic states", "method": {"name": "r²SCAN+U (U = 2.7 eV on Mo), with Löwdin's projections of the states", "program": "our DFT code", "known_error": "In our tests on eleven compounds of Cr to Ni, VASP's U, which acts on other orbitals than our DFT code's, gave the d states 1 to 9 points more of the valence edge, in one made the lowest empty state another band's, and moved the d states' centre up by up to 0.4 eV and the anion's p down by up to 0.6 in the five where those were compared, while another choice of orbitals often changes a share by 10 to 60% of itself."}, "notes": ["Our DFT code projects the states on free atoms' orbitals, made orthogonal by Löwdin's method, and our own script averages over energy, so counts and shares are approximate.", "A shell's centre is the mean energy of the middle 80% of its filled states, over all its element's atoms, and its marks are the means around their 10% and 90% points. Its count includes its share of the bonds, so a formally empty shell has one too.", "What a shell has below the lowest energy that is counted, as in the 2s bands of N, O and F, is left out, so its count can be short.", "Energies are from the valence-band top, and states are counted down to −12 eV. A shell may have gaps between its marks, so its centre is a mean and needn't be a level. Weight in a distant band can pull a mark far out, and the centre too.", "The U lowers the filled states of the shell that it acts on and raises the empty ones, so these figures depend on its size.", "The shares of the highest filled and the lowest empty state are means over any states that are degenerate with them. Those within 0.3 eV can differ, since a flatter band nearby can outweigh that state.", "The rest of the states lies in shells that aren't named, such as most elements' outer s, or in no orbital, as between the atoms. Most metals' empty p shells aren't projected on, so their neighbours' counts and shares take in part of that weight.", "The remaining notes are on the crystal's structure and ground state.", "The gap in r²SCAN+U may be too narrow, but a U on Mo or W can also open a gap in a crystal that is really a metal.", "r²SCAN+U can choose the wrong magnetic order, or give one to a crystal that really has none."], "caution": "The crystal's structure or ground state is in some doubt; see the notes after the results.", "values": {"filled_shells": {"Mo 4d": {"electrons_per_atom": 4.1, "centre_eV": -3.48, "lower_mark_eV": -6.7, "upper_mark_eV": -0.7}, "O 2p": {"electrons_per_atom": 5.1, "centre_eV": -4.53, "lower_mark_eV": -6.5, "upper_mark_eV": -2.2}}, "shares_within_0.3_eV_of_the_valence_band_top_percent": {"Mo 4d": 58, "O 2p": 38, "the rest": 4}, "shares_within_0.3_eV_of_the_conduction_band_bottom_percent": {"Mo 4d": 81, "O 2p": 9, "the rest": 10}, "shares_of_the_highest_filled_state_percent": {"Mo 4d": 55, "O 2p": 42, "the rest": 4}, "shares_of_the_lowest_empty_state_percent": {"Mo 4d": 85, "O 2p": 7, "the rest": 9}}, "structure": {"cell": {"a": 10.018, "b": 6.507, "c": 15.151, "beta": 97.69}, "sites": [["Mg", "2a", 0, 0, 0], ["Mg", "2a", 0.0149, 0, 0.2384], ["Mg", "2a", 0.0306, 0, 0.6177], ["Mg", "2a", 0.325, 0, 0.6473], ["Mg", "2a", 0.6539, 0, 0.9528], ["Mg", "2a", 0.7031, 0, 0.3264], ["Mo", "2a", 0.1957, 0, 0.4528], ["Mo", "2a", 0.2794, 0, 0.8861], ["Mo", "2a", 0.3583, 0, 0.2835], ["Mo", "2a", 0.5084, 0, 0.1117], ["Mo", "2a", 0.7361, 0, 0.5992], ["Mo", "2a", 0.8284, 0, 0.7847], ["Mo", "4b", 0.0609, 0.2517, 0.7842], ["Mo", "4b", 0.2594, 0.25, 0.114], ["Mo", "4b", 0.4594, 0.248, 0.4509], ["O", "2a", 0.0075, 0, 0.3689], ["O", "2a", 0.0226, 0, 0.8692], ["O", "2a", 0.1683, 0, 0.7302], ["O", "2a", 0.1839, 0, 0.1856], ["O", "2a", 0.3134, 0, 0.0275], ["O", "2a", 0.3901, 0, 0.5267], ["O", "2a", 0.4743, 0, 0.8487], ["O", "2a", 0.5349, 0, 0.3809], ["O", "2a", 0.6282, 0, 0.7121], ["O", "2a", 0.7017, 0, 0.1943], ["O", "2a", 0.8264, 0, 0.0435], ["O", "2a", 0.8817, 0, 0.5158], ["O", "4b", 0.0782, 0.2774, 0.0267], ["O", "4b", 0.1367, 0.2182, 0.5509], ["O", "4b", 0.2408, 0.3078, 0.8695], ["O", "4b", 0.2728, 0.2185, 0.3666], ["O", "4b", 0.3881, 0.292, 0.683], ["O", "4b", 0.4435, 0.2211, 0.2031]], "relaxed_in": "r²SCAN+U (U = 2.7 eV on Mo)", "starting_structure": "a calculated one from the Materials Project"}, "ground_state": {"method": "r²SCAN+U", "program": "our DFT code", "energy_above_hull_meV_per_atom": 68, "magnetic_order": "antiferromagnetic"}, "notes_on_the_results": {"notes": ["The remaining notes are on the crystal's structure and ground state.", "The crystal's relaxation began in space group P1 with 42 atoms in the primitive cell, and ended within 0.03 Å of the higher symmetry of space group Cm.", "The crystal lies 68 meV per atom above another structure of this formula, one from the Materials Project in space group Fd-3m.", "A U works against bonds between atoms of Mo or W, and favours moments in their place. In this crystal, atoms of Mo or W have moments, and their polyhedra share edges or faces. Not all such neighbours really bond. But if these do, their moments, their couplings and the gap may be false, and a form with shorter bonds may be more stable. An oxide may also seem much more stable than it is: of 36 with such moments, the U lowered the energy above the hull in 28, and by over 100 meV per atom in 11."]}, "run_times": {"this_property": ["Our DFT code, r²SCAN+U single point with density of states (84 atoms, 5×5×5 k-mesh, 10×10×10 k-mesh for the density of states, spin-polarised): 95 min on 32 vCPUs (AMD EPYC)."]}}